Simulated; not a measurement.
{"material": "amorphous Hf₀.₈Pr₀.₂O₁.₉ on GaN", "family": "amorphous insulators on GaN and silicon carbide", "design": {"channel": "GaN", "host": "Hf", "guest": "Pr", "share": 0.2, "nitrogen": 0}, "what": "one periodic stack of amorphous Hf₀.₈Pr₀.₂O₁.₉ and GaN(0001), with two interfaces", "formula": "Ga120Hf32Pr8H18N120O85", "method": "Quenched from the melt with the learned potential PET-MAD, and partly relaxed in r²SCAN (our DFT code) with the channel's inner planes held. The barriers use this stack's line-up, HSE06 edges for the channel, and dielectric-dependent PBE0 edges for the vibrating glass. The channel is two mirrored halves, whose backs are capped with hydrogen and face each other across a gap.", "check_against_measurements": {"summary": "Barriers for holes were compared with 18 photoemission values from three groups, mostly of simple oxides on GaN. A change of insulator within one group's values was 0.63 eV off, against 1.03 eV for predicting no change, but among the metal oxides alone it was hardly better than predicting no change. Barriers for electrons failed the same check (1.6 eV off, no better than no change), and oxynitrides, the interface's own dipole and the other properties are unchecked.", "properties": {"barrier for holes": {"bar": "missed, with an error in a change of 0.63 eV, where 0.5 was allowed and predicting no change gives 1.03", "least_change_taken_as_resolved": "0.65 eV"}}, "failed": {"barrier for electrons": "an error in a change of 1.63 eV, against a bar of 0.50 and 1.60 for predicting no change"}}, "known_limit": "Against 12 measured cases on GaN and SiC, ten of this method's conduction edges were within about 0.8 eV, as often high as low. MgO's was about 3 eV too low, and that of an oxide of Al and Ti 1.5 eV too high. So a change in the barrier for electrons between insulators was no better than predicting none. Where our DFT code holds a lanthanide's 4f shell in the core, it uses pslibrary's PAW files with an added f projector. That projector was set by agreement with VASP, so a repeat in VASP isn't wholly independent.", "caveats": ["The learned potential treated Pr as La. DFT has Pr with its 4f shell in the core, so the edges leave out any 4f levels.", "By our own rule, a cell is partly crystallised if its cations' strongest Bragg peak is over half a perfect crystal's. Glassy ones have 0.15 to 0.4 of it, and some lie between.", "The hybrid's gaps of these glasses can miss those of real films by about 2 eV either way. Silica's is 9.9 eV against a measured 8.9 (Afanas'ev and Stesmans, 2000), and MgO's barriers on GaN are 2.3 eV for holes and 0.1 for electrons, against a measured 1.2 and 2.8 (Supardan and colleagues, 2019)."], "against_photoemission": "This very pair wasn't compared. In the check's HfO₂ on GaN, the barrier for holes is 0.31 eV above the median of 2 series of measurements (whose values span 1.3 eV). This design may miss by another amount.", "quench_ps": 13.8, "partly_crystallised": false, "strongest_bragg_peak_of_the_cations": 0.214, "barriers_ev": {"electrons": 1.463, "holes": 1.483}, "r2scan_gap_at_one_k_point_ev": 2.021, "largest_force_left_ev_angstrom": 0.081, "structure_from_learned_potential": {"lattice_angstrom": [[9.567, 5.524, 0.0], [-9.567, 5.524, 0.0], [0.0, 0.0, 48.229]], "sites_fractional": [["Ga", 0.9986, 0.5, 0.5829], ["Ga", 0.1667, 0.8336, 0.5836], ["Ga", 0.0078, 0.0059, 0.5815], ["Ga", 0.1658, 0.3356, 0.5809], ["Ga", 0.3307, 0.6632, 0.5815], ["Ga", 0.3374, 0.1677, 0.5827], ["Ga", 0.5003, 0.5007, 0.5832], ["Ga", 0.6672, 0.8331, 0.5803], ["Ga", 0.4994, 0.0011, 0.5818], ["Ga", 0.6706, 0.3372, 0.5833], ["Ga", 0.8348, 0.67, 0.5823], ["Ga", 0.831, 0.1621, 0.5798], ["N", 0.1655, 0.6671, 0.5694], ["N", 0.333, 0.0004, 0.5689], ["N", 0.1731, 0.1715, 0.5685], ["N", 0.3343, 0.4989, 0.5685], ["N", 0.4994, 0.8343, 0.5685], ["N", 0.5013, 0.3337, 0.5694], ["N", 0.6662, 0.666, 0.5684], ["N", 0.8366, 0.9977, 0.5678], ["N", 0.6651, 0.1678, 0.569], ["N", 0.8353, 0.5039, 0.5687], ["N", 0.0023, 0.8355, 0.5692], ["N", 0.9987, 0.333, 0.5679], ["Ga", 0.1661, 0.6667, 0.5286], ["Ga", 0.3329, 1.0, 0.5284], ["Ga", 0.1681, 0.1675, 0.528], ["Ga", 0.3341, 0.4999, 0.5281], ["Ga", 0.4997, 0.8336, 0.528], ["Ga", 0.5002, 0.3334, 0.5287], ["Ga", 0.6665, 0.666, 0.5281], ["Ga", 0.834, 0.9995, 0.5276], ["Ga", 0.666, 0.1672, 0.5282], ["Ga", 0.8337, 0.5005, 0.5284], ["Ga", 0.0004, 0.8334, 0.5285], ["Ga", 0.0001, 0.3339, 0.5278], ["N", 0.0, 0.5, 0.5146], ["N", 0.1667, 0.8333, 0.5146], ["N", 0.0, 0.0, 0.5146], ["N", 0.1667, 0.3333, 0.5146], ["N", 0.3333, 0.6667, 0.5146], ["N", 0.3333, 0.1667, 0.5146], ["N", 0.5, 0.5, 0.5146], ["N", 0.6667, 0.8333, 0.5146], ["N", 0.5, 0.0, 0.5146], ["N", 0.6667, 0.3333, 0.5146], ["N", 0.8333, 0.6667, 0.5146], ["N", 0.8333, 0.1667, 0.5146], ["Ga", 0.0, 0.5, 0.4741], ["Ga", 0.1667, 0.8333, 0.4741], ["Ga", 0.0, 0.0, 0.4741], ["Ga", 0.1667, 0.3333, 0.4741], ["Ga", 0.3333, 0.6667, 0.4741], ["Ga", 0.3333, 0.1667, 0.4741], ["Ga", 0.5, 0.5, 0.4741], ["Ga", 0.6667, 0.8333, 0.4741], ["Ga", 0.5, 0.0, 0.4741], ["Ga", 0.6667, 0.3333, 0.4741], ["Ga", 0.8333, 0.6667, 0.4741], ["Ga", 0.8333, 0.1667, 0.4741], ["N", 0.1667, 0.6667, 0.4608], ["N", 0.3333, 1.0, 0.4608], ["N", 0.1667, 0.1667, 0.4608], ["N", 0.3333, 0.5, 0.4608], ["N", 0.5, 0.8333, 0.4608], ["N", 0.5, 0.3333, 0.4608], ["N", 0.6667, 0.6667, 0.4608], ["N", 0.8333, 1.0, 0.4608], ["N", 0.6667, 0.1667, 0.4608], ["N", 0.8333, 0.5, 0.4608], ["N", 0.0, 0.8333, 0.4608], ["N", 1.0, 0.3333, 0.4608], ["Ga", 0.1667, 0.6667, 0.4202], ["Ga", 0.3333, 1.0, 0.4202], ["Ga", 0.1667, 0.1667, 0.4202], ["Ga", 0.3333, 0.5, 0.4202], ["Ga", 0.5, 0.8333, 0.4202], ["Ga", 0.5, 0.3333, 0.4202], ["Ga", 0.6667, 0.6667, 0.4202], ["Ga", 0.8333, 1.0, 0.4202], ["Ga", 0.6667, 0.1667, 0.4202], ["Ga", 0.8333, 0.5, 0.4202], ["Ga", 0.0, 0.8333, 0.4202], ["Ga", 1.0, 0.3333, 0.4202], ["N", 0.0, 0.5, 0.4069], ["N", 0.1667, 0.8333, 0.4069], ["N", 0.0, 0.0, 0.4069], ["N", 0.1667, 0.3333, 0.4069], ["N", 0.3333, 0.6667, 0.4069], ["N", 0.3333, 0.1667, 0.4069], ["N", 0.5, 0.5, 0.4069], ["N", 0.6667, 0.8333, 0.4069], ["N", 0.5, 0.0, 0.4069], ["N", 0.6667, 0.3333, 0.4069], ["N", 0.8333, 0.6667, 0.4069], ["N", 0.8333, 0.1667, 0.4069], ["Ga", 0.0, 0.5, 0.3664], ["Ga", 0.1667, 0.8333, 0.3664], ["Ga", 0.0, 0.0, 0.3664], ["Ga", 0.1667, 0.3333, 0.3664], ["Ga", 0.3333, 0.6667, 0.3664], ["Ga", 0.3333, 0.1667, 0.3664], ["Ga", 0.5, 0.5, 0.3664], ["Ga", 0.6667, 0.8333, 0.3664], ["Ga", 0.5, 0.0, 0.3664], ["Ga", 0.6667, 0.3333, 0.3664], ["Ga", 0.8333, 0.6667, 0.3664], ["Ga", 0.8333, 0.1667, 0.3664], ["N", 0.1667, 0.6667, 0.3531], ["N", 0.3333, 1.0, 0.3531], ["N", 0.1667, 0.1667, 0.3531], ["N", 0.3333, 0.5, 0.3531], ["N", 0.5, 0.8333, 0.3531], ["N", 0.5, 0.3333, 0.3531], ["N", 0.6667, 0.6667, 0.3531], ["N", 0.8333, 1.0, 0.3531], ["N", 0.6667, 0.1667, 0.3531], ["N", 0.8333, 0.5, 0.3531], ["N", 0.0, 0.8333, 0.3531], ["N", 1.0, 0.3333, 0.3531], ["H", 0.3333, 1.0, 0.3319], ["H", 0.1667, 0.1667, 0.3319], ["H", 0.3333, 0.5, 0.3319], ["H", 0.5, 0.8333, 0.3319], ["H", 0.6667, 0.6667, 0.3319], ["H", 0.6667, 0.1667, 0.3319], ["H", 0.8333, 0.5, 0.3319], ["H", 0.0, 0.8333, 0.3319], ["H", 1.0, 0.3333, 0.3319], ["Ga", 0.0008, 0.4959, 0.0009], ["Ga", 0.1672, 0.8318, 0.9998], ["Ga", 0.9961, 0.9993, 0.0008], ["Ga", 0.1679, 0.3335, 1.0], ["Ga", 0.3375, 0.6705, 0.9984], ["Ga", 0.3317, 0.1627, 0.0022], ["Ga", 0.5032, 0.4982, 0.999], ["Ga", 0.6661, 0.8289, 0.0007], ["Ga", 0.5021, 0.0001, 0.0], ["Ga", 0.6734, 0.3326, 0.0017], ["Ga", 0.836, 0.6647, 0.9994], ["Ga", 0.8298, 0.1612, 0.0027], ["N", 0.168, 0.6648, 0.0128], ["N", 0.3323, 0.9962, 0.0137], ["N", 0.1647, 0.1657, 0.0138], ["N", 0.3365, 0.5015, 0.0119], ["N", 0.5021, 0.8329, 0.0133], ["N", 0.5021, 0.3313, 0.0128], ["N", 0.669, 0.6634, 0.0132], ["N", 0.8308, 0.9952, 0.0146], ["N", 0.6651, 0.1639, 0.0148], ["N", 0.8373, 0.5012, 0.0141], ["N", 0.0011, 0.8339, 0.0124], ["N", 0.0003, 0.3297, 0.0135], ["Ga", 0.1674, 0.6666, 0.0535], ["Ga", 0.3333, 0.999, 0.054], ["Ga", 0.1661, 0.1667, 0.0541], ["Ga", 0.3342, 0.5008, 0.0531], ["Ga", 0.5002, 0.8332, 0.0537], ["Ga", 0.5006, 0.3338, 0.0537], ["Ga", 0.6671, 0.6661, 0.0536], ["Ga", 0.8329, 0.9989, 0.0545], ["Ga", 0.6658, 0.1659, 0.0546], ["Ga", 0.8341, 0.5007, 0.0542], ["Ga", 0.0003, 0.8334, 0.0535], ["Ga", 0.0005, 0.3331, 0.0541], ["N", 0.0, 0.5, 0.0671], ["N", 0.1667, 0.8333, 0.0671], ["N", 0.0, 0.0, 0.0671], ["N", 0.1667, 0.3333, 0.0671], ["N", 0.3333, 0.6667, 0.0671], ["N", 0.3333, 0.1667, 0.0671], ["N", 0.5, 0.5, 0.0671], ["N", 0.6667, 0.8333, 0.0671], ["N", 0.5, 0.0, 0.0671], ["N", 0.6667, 0.3333, 0.0671], ["N", 0.8333, 0.6667, 0.0671], ["N", 0.8333, 0.1667, 0.0671], ["Ga", 0.0, 0.5, 0.1077], ["Ga", 0.1667, 0.8333, 0.1077], ["Ga", 0.0, 0.0, 0.1077], ["Ga", 0.1667, 0.3333, 0.1077], ["Ga", 0.3333, 0.6667, 0.1077], ["Ga", 0.3333, 0.1667, 0.1077], ["Ga", 0.5, 0.5, 0.1077], ["Ga", 0.6667, 0.8333, 0.1077], ["Ga", 0.5, 0.0, 0.1077], ["Ga", 0.6667, 0.3333, 0.1077], ["Ga", 0.8333, 0.6667, 0.1077], ["Ga", 0.8333, 0.1667, 0.1077], ["N", 0.1667, 0.6667, 0.121], ["N", 0.3333, 1.0, 0.121], ["N", 0.1667, 0.1667, 0.121], ["N", 0.3333, 0.5, 0.121], ["N", 0.5, 0.8333, 0.121], ["N", 0.5, 0.3333, 0.121], ["N", 0.6667, 0.6667, 0.121], ["N", 0.8333, 1.0, 0.121], ["N", 0.6667, 0.1667, 0.121], ["N", 0.8333, 0.5, 0.121], ["N", 0.0, 0.8333, 0.121], ["N", 1.0, 0.3333, 0.121], ["Ga", 0.1667, 0.6667, 0.1616], ["Ga", 0.3333, 1.0, 0.1616], ["Ga", 0.1667, 0.1667, 0.1616], ["Ga", 0.3333, 0.5, 0.1616], ["Ga", 0.5, 0.8333, 0.1616], ["Ga", 0.5, 0.3333, 0.1616], ["Ga", 0.6667, 0.6667, 0.1616], ["Ga", 0.8333, 1.0, 0.1616], ["Ga", 0.6667, 0.1667, 0.1616], ["Ga", 0.8333, 0.5, 0.1616], ["Ga", 0.0, 0.8333, 0.1616], ["Ga", 1.0, 0.3333, 0.1616], ["N", 0.0, 0.5, 0.1748], ["N", 0.1667, 0.8333, 0.1748], ["N", 0.0, 0.0, 0.1748], ["N", 0.1667, 0.3333, 0.1748], ["N", 0.3333, 0.6667, 0.1748], ["N", 0.3333, 0.1667, 0.1748], ["N", 0.5, 0.5, 0.1748], ["N", 0.6667, 0.8333, 0.1748], ["N", 0.5, 0.0, 0.1748], ["N", 0.6667, 0.3333, 0.1748], ["N", 0.8333, 0.6667, 0.1748], ["N", 0.8333, 0.1667, 0.1748], ["Ga", 0.0, 0.5, 0.2154], ["Ga", 0.1667, 0.8333, 0.2154], ["Ga", 0.0, 0.0, 0.2154], ["Ga", 0.1667, 0.3333, 0.2154], ["Ga", 0.3333, 0.6667, 0.2154], ["Ga", 0.3333, 0.1667, 0.2154], ["Ga", 0.5, 0.5, 0.2154], ["Ga", 0.6667, 0.8333, 0.2154], ["Ga", 0.5, 0.0, 0.2154], ["Ga", 0.6667, 0.3333, 0.2154], ["Ga", 0.8333, 0.6667, 0.2154], ["Ga", 0.8333, 0.1667, 0.2154], ["N", 0.1667, 0.6667, 0.2287], ["N", 0.3333, 1.0, 0.2287], ["N", 0.1667, 0.1667, 0.2287], ["N", 0.3333, 0.5, 0.2287], ["N", 0.5, 0.8333, 0.2287], ["N", 0.5, 0.3333, 0.2287], ["N", 0.6667, 0.6667, 0.2287], ["N", 0.8333, 1.0, 0.2287], ["N", 0.6667, 0.1667, 0.2287], ["N", 0.8333, 0.5, 0.2287], ["N", 0.0, 0.8333, 0.2287], ["N", 1.0, 0.3333, 0.2287], ["H", 0.3333, 1.0, 0.2498], ["H", 0.1667, 0.1667, 0.2498], ["H", 0.3333, 0.5, 0.2498], ["H", 0.5, 0.8333, 0.2498], ["H", 0.6667, 0.6667, 0.2498], ["H", 0.6667, 0.1667, 0.2498], ["H", 0.8333, 0.5, 0.2498], ["H", 0.0, 0.8333, 0.2498], ["H", 1.0, 0.3333, 0.2498], ["O", 0.8253, 0.6831, 0.6209], ["O", 0.3455, 0.657, 0.6191], ["O", 0.2139, 0.9183, 0.7764], ["O", 0.1436, 0.96, 0.8606], ["O", 0.7255, 0.4422, 0.7879], ["Pr", 0.4114, 0.1473, 0.7597], ["O", 0.9351, 0.2017, 0.9171], ["Hf", 0.1677, 0.365, 0.8409], ["O", 0.8295, 0.2572, 0.6715], ["O", 0.1617, 0.8117, 0.9606], ["O", 0.9422, 0.3476, 0.7792], ["O", 0.0384, 0.6206, 0.8605], ["Hf", 0.1181, 0.5309, 0.7817], ["Hf", 0.1651, 0.1628, 0.9427], ["O", 0.4595, 0.1567, 0.8662], ["O", 0.1798, 0.8536, 0.6216], ["O", 0.8414, 0.0849, 0.7563], ["Hf", 0.8916, 0.1613, 0.7019], ["O", 0.3657, 0.0426, 0.9142], ["O", 0.829, 0.1448, 0.6175], ["O", 0.1757, 0.3319, 0.9611], ["O", 0.6905, 0.5148, 0.9107], ["Hf", 0.6725, 0.5121, 0.6403], ["O", 0.9901, 0.4714, 0.6203], ["O", 0.3135, 0.7126, 0.7187], ["O", 0.1159, 0.241, 0.8041], ["O", 0.399, 0.1785, 0.8054], ["O", 0.3116, 0.1561, 0.9641], ["O", 0.2455, 0.5125, 0.8751], ["O", 0.8071, 0.8385, 0.9142], ["Hf", 0.7058, 0.7581, 0.709], ["Hf", 0.5344, 0.0562, 0.8902], ["Hf", 0.8512, 0.1414, 0.8775], ["O", 0.197, 0.443, 0.7571], ["Hf", 0.9901, 0.8312, 0.7619], ["O", 0.2198, 0.5388, 0.8168], ["O", 0.3139, 0.2048, 0.7219], ["Hf", 0.4787, 0.896, 0.6998], ["O", 0.3121, 0.711, 0.7734], ["O", 0.2408, 0.2428, 0.8542], ["Pr", 0.2974, 0.5152, 0.9267], ["O", 0.5038, 0.5505, 0.7183], ["Hf", 0.0395, 0.2184, 0.7643], ["O", 0.4846, 0.9945, 0.9625], ["Hf", 0.9609, 0.3023, 0.6378], ["O", 0.662, 0.8401, 0.6191], ["Hf", 0.9604, 0.8791, 0.8826], ["O", 0.4404, 0.9637, 0.7407], ["O", 0.3283, 0.3376, 0.6713], ["Pr", 0.1616, 0.0492, 0.8144], ["Hf", 0.2795, 0.1344, 0.8828], ["O", 0.684, 0.3653, 0.6208], ["Hf", 0.0055, 0.6431, 0.9378], ["O", 0.611, 0.3154, 0.7298], ["Hf", 0.6372, 0.9909, 0.7586], ["O", 0.8069, 0.1407, 0.9647], ["O", 0.9921, 0.4789, 0.9623], ["Hf", 0.3196, 0.9841, 0.6456], ["O", 0.3534, 0.8363, 0.666], ["O", 0.8687, 0.9844, 0.8652], ["O", 0.6844, 0.8243, 0.9624], ["O", 0.1771, 0.0355, 0.671], ["Hf", 0.3974, 0.611, 0.7448], ["O", 0.9807, 0.2958, 0.8536], ["O", 0.8126, 0.7404, 0.7406], ["O", 0.7236, 0.4404, 0.8473], ["Hf", 0.2362, 0.8029, 0.7453], ["Hf", 0.4865, 0.8135, 0.6378], ["O", 0.9089, 0.4681, 0.9116], ["Hf", 0.4591, 0.3696, 0.7], ["O", 0.3463, 0.6944, 0.9602], ["O", 0.3322, 0.1561, 0.6229], ["O", 0.6164, 0.3813, 0.6766], ["O", 0.6775, 0.0619, 0.7117], ["O", 0.8136, 0.7076, 0.8619], ["Hf", 0.1175, 0.0566, 0.7092], ["O", 0.6727, 0.1006, 0.8581], ["O", 0.4783, 0.9808, 0.6213], ["Pr", 0.6136, 0.2331, 0.8249], ["O", 0.1842, 0.669, 0.9164], ["Hf", 0.34, 0.8573, 0.9382], ["O", 0.4845, 0.0828, 0.6846], ["O", 0.5816, 0.9047, 0.7952], ["O", 0.8553, 0.3156, 0.7225], ["O", 0.8491, 0.66, 0.9607], ["Pr", 0.7246, 0.6203, 0.8146], ["Hf", 0.8462, 0.5513, 0.8785], ["Pr", 0.6028, 0.7845, 0.8753], ["O", 0.1473, 0.3235, 0.6201], ["O", 0.5567, 0.6669, 0.8337], ["O", 0.0969, 0.0428, 0.908], ["O", 0.9354, 0.8186, 0.8007], ["Hf", 0.6699, 0.246, 0.6946], ["O", 0.6863, 0.9932, 0.9062], ["Hf", 0.8401, 0.3059, 0.9388], ["O", 0.5263, 0.5012, 0.9607], ["Pr", 0.5223, 0.2941, 0.935], ["O", 0.7026, 0.3288, 0.9642], ["O", 0.7294, 0.671, 0.6754], ["Pr", 0.8522, 0.8857, 0.6458], ["Hf", 0.6811, 0.652, 0.9358], ["O", 0.1267, 0.8886, 0.7246], ["O", 0.0713, 0.2147, 0.7222], ["O", 0.5887, 0.8276, 0.677], ["Hf", 0.7785, 0.3547, 0.7581], ["O", 0.6696, 0.2203, 0.9128], ["O", 0.5757, 0.81, 0.7344], ["Hf", 0.4413, 0.7185, 0.8098], ["O", 0.5165, 0.5025, 0.6213], ["O", 0.9842, 0.0219, 0.9621], ["Hf", 0.8064, 0.9919, 0.9387], ["O", 0.4167, 0.8448, 0.8985], ["O", 0.0709, 0.0459, 0.7606], ["Hf", 0.1934, 0.2002, 0.6431], ["O", 0.642, 0.1704, 0.7738], ["O", 0.3898, 0.7828, 0.8459], ["O", 0.8836, 0.9576, 0.7009], ["O", 0.3165, 0.2879, 0.9137], ["O", 0.0423, 0.6458, 0.7617], ["O", 0.0358, 0.0304, 0.6197], ["O", 0.5219, 0.6434, 0.9127], ["Hf", 0.2287, 0.682, 0.8729], ["O", 0.017, 0.1809, 0.6671], ["O", 0.4837, 0.6087, 0.7797], ["O", 0.9746, 0.7329, 0.9052]]}, "structure_after_r2scan": {"lattice_angstrom": [[9.567, 5.524, 0.0], [-9.567, 5.524, 0.0], [0.0, 0.0, 48.229]], "sites_fractional": [["Ga", 0.9985, 0.5003, 0.5828], ["Ga", 0.1664, 0.8339, 0.5832], ["Ga", 0.0064, 0.0052, 0.5818], ["Ga", 0.165, 0.3355, 0.5809], ["Ga", 0.3308, 0.6639, 0.5811], ["Ga", 0.3364, 0.168, 0.5826], ["Ga", 0.4997, 0.5012, 0.5828], ["Ga", 0.6667, 0.8341, 0.5804], ["Ga", 0.4989, 0.0018, 0.5817], ["Ga", 0.6702, 0.339, 0.5832], ["Ga", 0.8342, 0.6712, 0.5826], ["Ga", 0.8315, 0.1637, 0.5798], ["N", 0.1653, 0.6674, 0.5692], ["N", 0.3328, 0.0011, 0.5688], ["N", 0.1718, 0.1712, 0.5686], ["N", 0.3333, 0.4989, 0.5684], ["N", 0.4993, 0.8353, 0.5683], ["N", 0.5006, 0.3341, 0.5692], ["N", 0.6659, 0.6672, 0.5684], ["N", 0.8362, 0.9986, 0.5679], ["N", 0.6652, 0.169, 0.5691], ["N", 0.8355, 0.5054, 0.5688], ["N", 0.0017, 0.8357, 0.5691], ["N", 0.9988, 0.3336, 0.5678], ["Ga", 0.1659, 0.6668, 0.5285], ["Ga", 0.333, 0.0001, 0.5283], ["Ga", 0.1678, 0.1674, 0.5281], ["Ga", 0.3338, 0.4997, 0.528], ["Ga", 0.4998, 0.8338, 0.5279], ["Ga", 0.5001, 0.3334, 0.5287], ["Ga", 0.6667, 0.6663, 0.5281], ["Ga", 0.8341, 0.9996, 0.5277], ["Ga", 0.666, 0.1674, 0.5283], ["Ga", 0.8338, 0.501, 0.5285], ["Ga", 0.0001, 0.8332, 0.5285], ["Ga", 0.0002, 0.334, 0.5278], ["N", 0.0, 0.5, 0.5146], ["N", 0.1667, 0.8333, 0.5146], ["N", 0.0, 0.0, 0.5146], ["N", 0.1667, 0.3333, 0.5146], ["N", 0.3333, 0.6667, 0.5146], ["N", 0.3333, 0.1667, 0.5146], ["N", 0.5, 0.5, 0.5146], ["N", 0.6667, 0.8333, 0.5146], ["N", 0.5, 0.0, 0.5146], ["N", 0.6667, 0.3333, 0.5146], ["N", 0.8333, 0.6667, 0.5146], ["N", 0.8333, 0.1667, 0.5146], ["Ga", 0.0, 0.5, 0.4741], ["Ga", 0.1667, 0.8333, 0.4741], ["Ga", 0.0, 0.0, 0.4741], ["Ga", 0.1667, 0.3333, 0.4741], ["Ga", 0.3333, 0.6667, 0.4741], ["Ga", 0.3333, 0.1667, 0.4741], ["Ga", 0.5, 0.5, 0.4741], ["Ga", 0.6667, 0.8333, 0.4741], ["Ga", 0.5, 0.0, 0.4741], ["Ga", 0.6667, 0.3333, 0.4741], ["Ga", 0.8333, 0.6667, 0.4741], ["Ga", 0.8333, 0.1667, 0.4741], ["N", 0.1667, 0.6667, 0.4608], ["N", 0.3333, 1.0, 0.4608], ["N", 0.1667, 0.1667, 0.4608], ["N", 0.3333, 0.5, 0.4608], ["N", 0.5, 0.8333, 0.4608], ["N", 0.5, 0.3333, 0.4608], ["N", 0.6667, 0.6667, 0.4608], ["N", 0.8333, 1.0, 0.4608], ["N", 0.6667, 0.1667, 0.4608], ["N", 0.8333, 0.5, 0.4608], ["N", 0.0, 0.8333, 0.4608], ["N", 1.0, 0.3333, 0.4608], ["Ga", 0.1667, 0.6667, 0.4202], ["Ga", 0.3333, 1.0, 0.4202], ["Ga", 0.1667, 0.1667, 0.4202], ["Ga", 0.3333, 0.5, 0.4202], ["Ga", 0.5, 0.8333, 0.4202], ["Ga", 0.5, 0.3333, 0.4202], ["Ga", 0.6667, 0.6667, 0.4202], ["Ga", 0.8333, 1.0, 0.4202], ["Ga", 0.6667, 0.1667, 0.4202], ["Ga", 0.8333, 0.5, 0.4202], ["Ga", 0.0, 0.8333, 0.4202], ["Ga", 1.0, 0.3333, 0.4202], ["N", 0.0, 0.5, 0.4069], ["N", 0.1667, 0.8333, 0.4069], ["N", 0.0, 0.0, 0.4069], ["N", 0.1667, 0.3333, 0.4069], ["N", 0.3333, 0.6667, 0.4069], ["N", 0.3333, 0.1667, 0.4069], ["N", 0.5, 0.5, 0.4069], ["N", 0.6667, 0.8333, 0.4069], ["N", 0.5, 0.0, 0.4069], ["N", 0.6667, 0.3333, 0.4069], ["N", 0.8333, 0.6667, 0.4069], ["N", 0.8333, 0.1667, 0.4069], ["Ga", 0.0, 0.5, 0.3664], ["Ga", 0.1667, 0.8333, 0.3664], ["Ga", 0.0, 0.0, 0.3664], ["Ga", 0.1667, 0.3333, 0.3664], ["Ga", 0.3333, 0.6667, 0.3664], ["Ga", 0.3333, 0.1667, 0.3664], ["Ga", 0.5, 0.5, 0.3664], ["Ga", 0.6667, 0.8333, 0.3664], ["Ga", 0.5, 0.0, 0.3664], ["Ga", 0.6667, 0.3333, 0.3664], ["Ga", 0.8333, 0.6667, 0.3664], ["Ga", 0.8333, 0.1667, 0.3664], ["N", 0.1667, 0.6667, 0.3531], ["N", 0.3333, 1.0, 0.3531], ["N", 0.1667, 0.1667, 0.3531], ["N", 0.3333, 0.5, 0.3531], ["N", 0.5, 0.8333, 0.3531], ["N", 0.5, 0.3333, 0.3531], ["N", 0.6667, 0.6667, 0.3531], ["N", 0.8333, 1.0, 0.3531], ["N", 0.6667, 0.1667, 0.3531], ["N", 0.8333, 0.5, 0.3531], ["N", 0.0, 0.8333, 0.3531], ["N", 1.0, 0.3333, 0.3531], ["H", 0.3333, 1.0, 0.3319], ["H", 0.1667, 0.1667, 0.3319], ["H", 0.3333, 0.5, 0.3319], ["H", 0.5, 0.8333, 0.3319], ["H", 0.6667, 0.6667, 0.3319], ["H", 0.6667, 0.1667, 0.3319], ["H", 0.8333, 0.5, 0.3319], ["H", 0.0, 0.8333, 0.3319], ["H", 1.0, 0.3333, 0.3319], ["Ga", 0.9991, 0.4967, 0.0005], ["Ga", 0.166, 0.8324, 0.9995], ["Ga", 0.9948, 0.0002, 0.0002], ["Ga", 0.1665, 0.3345, 0.9994], ["Ga", 0.336, 0.6706, 0.998], ["Ga", 0.3311, 0.1637, 0.0019], ["Ga", 0.5017, 0.4986, 0.9987], ["Ga", 0.6651, 0.8302, 0.0003], ["Ga", 0.5011, 0.0005, 0.9996], ["Ga", 0.671, 0.3329, 0.0013], ["Ga", 0.8344, 0.6652, 0.9991], ["Ga", 0.8283, 0.1621, 0.0023], ["N", 0.1668, 0.6654, 0.0126], ["N", 0.3315, 0.9968, 0.0134], ["N", 0.1637, 0.1665, 0.0134], ["N", 0.3351, 0.5019, 0.0117], ["N", 0.5008, 0.8332, 0.0131], ["N", 0.5009, 0.3322, 0.0129], ["N", 0.6677, 0.6643, 0.0128], ["N", 0.83, 0.9965, 0.0143], ["N", 0.6638, 0.1645, 0.0146], ["N", 0.8357, 0.5018, 0.0138], ["N", 0.0001, 0.8348, 0.0121], ["N", 0.9991, 0.3305, 0.0132], ["Ga", 0.1672, 0.6667, 0.0533], ["Ga", 0.3332, 0.9991, 0.0538], ["Ga", 0.1658, 0.1668, 0.0538], ["Ga", 0.3339, 0.5009, 0.053], ["Ga", 0.5, 0.8334, 0.0535], ["Ga", 0.5004, 0.3338, 0.0536], ["Ga", 0.6669, 0.6662, 0.0534], ["Ga", 0.8328, 0.9991, 0.0543], ["Ga", 0.6656, 0.166, 0.0544], ["Ga", 0.8338, 0.5007, 0.054], ["Ga", 0.0, 0.8335, 0.0533], ["Ga", 0.0003, 0.3332, 0.0539], ["N", 0.0, 0.5, 0.0671], ["N", 0.1667, 0.8333, 0.0671], ["N", 0.0, 0.0, 0.0671], ["N", 0.1667, 0.3333, 0.0671], ["N", 0.3333, 0.6667, 0.0671], ["N", 0.3333, 0.1667, 0.0671], ["N", 0.5, 0.5, 0.0671], ["N", 0.6667, 0.8333, 0.0671], ["N", 0.5, 0.0, 0.0671], ["N", 0.6667, 0.3333, 0.0671], ["N", 0.8333, 0.6667, 0.0671], ["N", 0.8333, 0.1667, 0.0671], ["Ga", 0.0, 0.5, 0.1077], ["Ga", 0.1667, 0.8333, 0.1077], ["Ga", 0.0, 0.0, 0.1077], ["Ga", 0.1667, 0.3333, 0.1077], ["Ga", 0.3333, 0.6667, 0.1077], ["Ga", 0.3333, 0.1667, 0.1077], ["Ga", 0.5, 0.5, 0.1077], ["Ga", 0.6667, 0.8333, 0.1077], ["Ga", 0.5, 0.0, 0.1077], ["Ga", 0.6667, 0.3333, 0.1077], ["Ga", 0.8333, 0.6667, 0.1077], ["Ga", 0.8333, 0.1667, 0.1077], ["N", 0.1667, 0.6667, 0.121], ["N", 0.3333, 1.0, 0.121], ["N", 0.1667, 0.1667, 0.121], ["N", 0.3333, 0.5, 0.121], ["N", 0.5, 0.8333, 0.121], ["N", 0.5, 0.3333, 0.121], ["N", 0.6667, 0.6667, 0.121], ["N", 0.8333, 1.0, 0.121], ["N", 0.6667, 0.1667, 0.121], ["N", 0.8333, 0.5, 0.121], ["N", 0.0, 0.8333, 0.121], ["N", 1.0, 0.3333, 0.121], ["Ga", 0.1667, 0.6667, 0.1616], ["Ga", 0.3333, 1.0, 0.1616], ["Ga", 0.1667, 0.1667, 0.1616], ["Ga", 0.3333, 0.5, 0.1616], ["Ga", 0.5, 0.8333, 0.1616], ["Ga", 0.5, 0.3333, 0.1616], ["Ga", 0.6667, 0.6667, 0.1616], ["Ga", 0.8333, 1.0, 0.1616], ["Ga", 0.6667, 0.1667, 0.1616], ["Ga", 0.8333, 0.5, 0.1616], ["Ga", 0.0, 0.8333, 0.1616], ["Ga", 1.0, 0.3333, 0.1616], ["N", 0.0, 0.5, 0.1748], ["N", 0.1667, 0.8333, 0.1748], ["N", 0.0, 0.0, 0.1748], ["N", 0.1667, 0.3333, 0.1748], ["N", 0.3333, 0.6667, 0.1748], ["N", 0.3333, 0.1667, 0.1748], ["N", 0.5, 0.5, 0.1748], ["N", 0.6667, 0.8333, 0.1748], ["N", 0.5, 0.0, 0.1748], ["N", 0.6667, 0.3333, 0.1748], ["N", 0.8333, 0.6667, 0.1748], ["N", 0.8333, 0.1667, 0.1748], ["Ga", 0.0, 0.5, 0.2154], ["Ga", 0.1667, 0.8333, 0.2154], ["Ga", 0.0, 0.0, 0.2154], ["Ga", 0.1667, 0.3333, 0.2154], ["Ga", 0.3333, 0.6667, 0.2154], ["Ga", 0.3333, 0.1667, 0.2154], ["Ga", 0.5, 0.5, 0.2154], ["Ga", 0.6667, 0.8333, 0.2154], ["Ga", 0.5, 0.0, 0.2154], ["Ga", 0.6667, 0.3333, 0.2154], ["Ga", 0.8333, 0.6667, 0.2154], ["Ga", 0.8333, 0.1667, 0.2154], ["N", 0.1667, 0.6667, 0.2287], ["N", 0.3333, 1.0, 0.2287], ["N", 0.1667, 0.1667, 0.2287], ["N", 0.3333, 0.5, 0.2287], ["N", 0.5, 0.8333, 0.2287], ["N", 0.5, 0.3333, 0.2287], ["N", 0.6667, 0.6667, 0.2287], ["N", 0.8333, 1.0, 0.2287], ["N", 0.6667, 0.1667, 0.2287], ["N", 0.8333, 0.5, 0.2287], ["N", 0.0, 0.8333, 0.2287], ["N", 1.0, 0.3333, 0.2287], ["H", 0.3333, 1.0, 0.2498], ["H", 0.1667, 0.1667, 0.2498], ["H", 0.3333, 0.5, 0.2498], ["H", 0.5, 0.8333, 0.2498], ["H", 0.6667, 0.6667, 0.2498], ["H", 0.6667, 0.1667, 0.2498], ["H", 0.8333, 0.5, 0.2498], ["H", 0.0, 0.8333, 0.2498], ["H", 1.0, 0.3333, 0.2498], ["O", 0.8216, 0.6877, 0.6211], ["O", 0.3448, 0.6588, 0.6186], ["O", 0.209, 0.927, 0.7758], ["O", 0.1333, 0.9642, 0.8597], ["O", 0.7119, 0.4427, 0.788], ["Pr", 0.4058, 0.1496, 0.7597], ["O", 0.9256, 0.204, 0.9163], ["Hf", 0.161, 0.3669, 0.8406], ["O", 0.8261, 0.2567, 0.6717], ["O", 0.1597, 0.8132, 0.9602], ["O", 0.9331, 0.3518, 0.7786], ["O", 0.0327, 0.6224, 0.8605], ["Hf", 0.1089, 0.5349, 0.7819], ["Hf", 0.1644, 0.1643, 0.9427], ["O", 0.449, 0.1566, 0.8652], ["O", 0.1793, 0.8542, 0.6211], ["O", 0.8338, 0.0907, 0.7547], ["Hf", 0.884, 0.1602, 0.7024], ["O", 0.3617, 0.0501, 0.9139], ["O", 0.8322, 0.1503, 0.6175], ["O", 0.1719, 0.3325, 0.9605], ["O", 0.6832, 0.517, 0.9104], ["Hf", 0.669, 0.5154, 0.6405], ["O", 0.9903, 0.4705, 0.62], ["O", 0.3032, 0.7163, 0.7184], ["O", 0.1069, 0.2425, 0.804], ["O", 0.3909, 0.1851, 0.8051], ["O", 0.3132, 0.1608, 0.9638], ["O", 0.2388, 0.5131, 0.8751], ["O", 0.797, 0.84, 0.9135], ["Hf", 0.6951, 0.758, 0.709], ["Hf", 0.5266, 0.0607, 0.89], ["Hf", 0.8408, 0.1437, 0.8768], ["O", 0.1853, 0.4465, 0.7565], ["Hf", 0.9814, 0.8345, 0.7617], ["O", 0.2134, 0.5391, 0.8164], ["O", 0.3076, 0.2058, 0.7221], ["Hf", 0.4706, 0.8971, 0.6995], ["O", 0.3015, 0.713, 0.7732], ["O", 0.2355, 0.2458, 0.8534], ["Pr", 0.2892, 0.5123, 0.9257], ["O", 0.4929, 0.5526, 0.7178], ["Hf", 0.0315, 0.2229, 0.7642], ["O", 0.4822, 0.9923, 0.962], ["Hf", 0.9615, 0.3048, 0.6385], ["O", 0.66, 0.8456, 0.619], ["Hf", 0.9528, 0.8828, 0.8826], ["O", 0.4332, 0.9674, 0.7404], ["O", 0.3276, 0.3344, 0.6713], ["Pr", 0.1536, 0.0542, 0.8137], ["Hf", 0.271, 0.1365, 0.882], ["O", 0.6839, 0.3721, 0.6204], ["Hf", 0.0002, 0.6456, 0.9375], ["O", 0.6005, 0.3166, 0.7295], ["Hf", 0.629, 0.9943, 0.758], ["O", 0.8029, 0.1432, 0.9644], ["O", 0.9858, 0.4799, 0.9619], ["Hf", 0.3156, 0.9844, 0.6456], ["O", 0.3475, 0.8353, 0.6654], ["O", 0.8566, 0.9849, 0.8649], ["O", 0.6814, 0.8277, 0.962], ["O", 0.1735, 0.0343, 0.6711], ["Hf", 0.3866, 0.6133, 0.7445], ["O", 0.9733, 0.2954, 0.8529], ["O", 0.805, 0.7438, 0.7403], ["O", 0.7188, 0.4445, 0.8472], ["Hf", 0.2278, 0.807, 0.7454], ["Hf", 0.4826, 0.8144, 0.6378], ["O", 0.9022, 0.4719, 0.9117], ["Hf", 0.4562, 0.3713, 0.7007], ["O", 0.342, 0.6926, 0.9598], ["O", 0.3286, 0.1562, 0.6225], ["O", 0.6128, 0.3844, 0.6767], ["O", 0.6694, 0.0631, 0.7113], ["O", 0.8091, 0.7104, 0.8618], ["Hf", 0.1129, 0.0605, 0.709], ["O", 0.6632, 0.1041, 0.8573], ["O", 0.4762, 0.9816, 0.6209], ["Pr", 0.6022, 0.2361, 0.8245], ["O", 0.1792, 0.6674, 0.9163], ["Hf", 0.3371, 0.8542, 0.9382], ["O", 0.4798, 0.0836, 0.6834], ["O", 0.5731, 0.9043, 0.7939], ["O", 0.843, 0.318, 0.7223], ["O", 0.8447, 0.662, 0.9603], ["Pr", 0.7216, 0.6241, 0.8159], ["Hf", 0.8401, 0.5543, 0.8784], ["Pr", 0.5958, 0.7894, 0.8755], ["O", 0.1457, 0.3221, 0.62], ["O", 0.5554, 0.676, 0.8331], ["O", 0.089, 0.0476, 0.9077], ["O", 0.9286, 0.8193, 0.8006], ["Hf", 0.6656, 0.2483, 0.6943], ["O", 0.6784, 0.9976, 0.9059], ["Hf", 0.8325, 0.308, 0.9385], ["O", 0.5218, 0.5007, 0.9603], ["Pr", 0.5175, 0.2991, 0.9338], ["O", 0.6939, 0.3287, 0.9637], ["O", 0.7223, 0.6733, 0.6755], ["Pr", 0.8453, 0.8885, 0.6469], ["Hf", 0.6739, 0.6541, 0.9356], ["O", 0.1165, 0.8904, 0.7242], ["O", 0.0655, 0.2182, 0.7221], ["O", 0.5833, 0.8297, 0.6769], ["Hf", 0.7685, 0.3583, 0.7583], ["O", 0.6645, 0.2271, 0.9117], ["O", 0.5654, 0.8122, 0.734], ["Hf", 0.4348, 0.72, 0.8096], ["O", 0.5144, 0.5046, 0.6208], ["O", 0.9814, 0.0238, 0.9616], ["Hf", 0.8021, 0.9957, 0.938], ["O", 0.4098, 0.8476, 0.8978], ["O", 0.0607, 0.0488, 0.7608], ["Hf", 0.1888, 0.1975, 0.6433], ["O", 0.6328, 0.1727, 0.774], ["O", 0.3814, 0.7836, 0.8454], ["O", 0.8731, 0.9576, 0.7001], ["O", 0.3102, 0.2921, 0.9132], ["O", 0.0339, 0.6514, 0.7617], ["O", 0.0317, 0.028, 0.6199], ["O", 0.5148, 0.6428, 0.9124], ["Hf", 0.2226, 0.6832, 0.873], ["O", 0.0137, 0.1772, 0.6674], ["O", 0.4706, 0.6071, 0.7793], ["O", 0.9698, 0.7379, 0.9053]]}, "definitions": "The barrier for holes is the channel's valence edge less the insulator's, and that for electrons is the insulator's conduction edge less the channel's. By our own rule, the glass's valence edge passes over one filled level for every 20 anions, which in oxides usually puts it 0.2 to 0.7 eV under the highest, and with nitrogen can put it further. Its conduction edge passes over up to as many empty levels that are spread over fewer than ten atoms.", "run_times": ["r²SCAN and HSE06 on the channel's crystal in our DFT code (4 atoms): 11 s on 16 vCPUs (Intel Xeon).", "melt, quench and vibrations of the glass with PET-MAD, 6 runs (87 atoms): 1,270 to 1,957 s each on 4 vCPUs (AMD EPYC).", "r²SCAN relaxation of the glass in our DFT code, 6 runs (87 atoms): 166 to 411 s each on 16 vCPUs (AMD EPYC, Intel Xeon).", "levels of the glass in our DFT code, once with HSE06 and twice with dielectric-dependent PBE0, 6 runs (87 atoms): 377 to 955 s each on 16 vCPUs (AMD EPYC, Intel Xeon).", "melt and quench of the insulator on the channel with PET-MAD, 10 runs (293 atoms): 583 to 1,650 s each on 16 vCPUs (AMD EPYC, Intel Xeon).", "r²SCAN relaxation of the stack in our DFT code, 10 runs (383 atoms): 547 to 2,046 s each on 16 vCPUs (AMD EPYC, Intel Xeon)."]}